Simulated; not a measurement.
{"formula": "Cu2MnCr3Se8", "space_group": "R-3m", "property": "relaxed structure and formation energy", "method": {"name": "r²SCAN", "program": "dft", "known_error": "On magnetic metals in our tests, it missed measured formation enthalpies by 0.08 eV per atom and volumes by 2% on average. Its competing phases and elements may have used any of our builds. Put on one zero, their energies agreed within 0.13 meV per atom in nine of ten, but about one magnetic run in fifty ended in another state."}, "notes": ["A learned potential took the relaxation's first steps, and DFT finished it. No distortion of lower symmetry was looked for, except any that an order of spins or orbitals brings, so the crystal may be unstable against one.", "The hull is built from a list of measured and predicted phases of these elements, in the same method. Most of those were relaxed by a learned potential and then loosely by DFT, which in a few left the potential's cell as it was.", "In our tests the cohesive energies of 22 transition metals missed by 0.4 eV per atom on average, and a compound carries its elements' errors in proportion.", "The states at the Fermi level are averaged over about 0.1 eV.", "A label such as Se1 counts that element's sites, in the structure's order.", "Our list of phases has no other structure of this formula, so none was compared.", "Without a U, r²SCAN can turn an insulating sulfide or selenide with moments into a metal, as r²SCAN did GaV₄S₈ in our tests, though most such metals had no gap in HSE06 either.", "r²SCAN can give a metal moments that are too large, or that the real one lacks, and can choose the wrong order."], "values": {"formation_energy_eV_per_atom": -0.705, "energy_above_hull_meV_per_atom": 0, "cohesive_energy_eV_per_atom": 3.68, "band_gap_eV": 0.0, "states_at_fermi_level_per_eV_per_atom": 0.3, "unenhanced_sommerfeld_coefficient_mJ_per_K2_per_mol_of_atoms": 0.7, "density_g_per_cm3": 5.75, "volume_Å3_per_atom": 20.01, "magnetic_order": "ferromagnetic", "kind_of_order_is_decided_in_this_method": true, "net_moment_μB_per_formula_unit": 11.24, "dimensions_of_bonding": 3, "is_polar": false, "nearest_neighbours_Å": {"Cu–Se": 2.37, "Cr–Se": 2.52, "Mn–Se": 2.52}, "neighbours": {"Cu": "4 Se (1 at 2.37 and 3 at 2.39 Å) [CuSe₄ tetrahedron]", "Mn": "6 Se at 2.52 Å [MnSe₆ octahedron, angles 86 to 94°]", "Cr": "6 Se at 2.52 Å [CrSe₆ octahedron, angles 86 to 94°]", "Se1": "1 Cu at 2.37 Å and 3 Cr at 2.52 Å", "Se2": "1 Cu at 2.39 Å, 1 Mn at 2.52 Å and 2 Cr at 2.52 Å"}, "shortest_distances_of_other_pairs_Å": {"Cr–Cr": 3.67, "Mn–Cr": 3.68}, "lowest_mixture_of_other_formulas": [{"formula": "CuCr2Se4", "space_group": "Fd-3m", "share_of_atoms": 0.5, "formation_energy_eV_per_atom": -0.709, "structure_is_from": "the Materials Project"}, {"formula": "CuMnCrSe4", "space_group": "Imma", "share_of_atoms": 0.5, "formation_energy_eV_per_atom": -0.691, "structure_is_by_analogy": true}], "energy_above_that_mixture_meV_per_atom": -4}, "structure": {"cell": {"a": 7.331, "c": 18.055}, "sites": [["Cu", "6c", 0, 0, 0.3733], ["Mn", "3a", 0, 0, 0], ["Cr", "9d", 0.5, 0, 0.5], ["Se", "6c", 0, 0, 0.2421], ["Se", "18h", 0.1571, 0.8429, 0.0857]], "relaxed_in": "r²SCAN", "before_relaxation": {"source": "a guess, made by putting other elements into another crystal's structure, and relaxing or resizing it with learned potentials", "space_group": "R-3m", "cell": {"a": 7.343, "c": 18.068}, "sites": [["Cu", "6c", 0, 0, 0.3739], ["Mn", "3a", 0, 0, 0], ["Cr", "9d", 0.5, 0, 0.5], ["Se", "6c", 0, 0, 0.2422], ["Se", "18h", 0.1571, 0.8429, 0.0855]]}}, "notes_on_the_results": {"notes": ["Through its 4 Se, Cu shares corners with 3 Mn and 9 Cr. Through its 6 Se, Mn shares edges with 6 Cr, and corners with 6 Cu. Through its 6 Se, Cr shares edges with 2 Mn and 4 Cr, and corners with 6 Cu.", "The formation energy is relative to fcc Cu, antiferromagnetic δ-Mn (lower in r²SCAN than its usual form), antiferromagnetic bcc Cr and trigonal Se.", "The relaxed crystal is itself among the listed phases, one built by analogy with a form of Cu₂NiCr₃Se₈."]}, "run_times": {"relaxation_and_ground_state": ["The learned potential PET-OMat, first guess at the structure, which DFT may not use (14 atoms): 7 s on 4 vCPUs (Intel Xeon).", "r²SCAN single point (14 atoms, 50 k-points, spin-polarised): 22 s on 4 vCPUs (AMD EPYC).", "r²SCAN single point, 11 runs (spin-polarised): from 10 s (14 atoms, 196 k-points, light settings) to 75 s (28 atoms, 108 k-points, light settings) on 16 vCPUs (AMD EPYC), summing to 6.4 min.", "r²SCAN relaxation, 2 runs (spin-polarised, 5 steps): 19 s (14 atoms, 5×5×5 k-mesh) and 86 s (28 atoms, 72 k-points) on 16 vCPUs (AMD EPYC).", "r²SCAN single point with band energies, 2 runs (14 atoms, 7×7×7 k-mesh, spin-polarised): 20 s (bands at 3 k-points) and 60 s (bands at 101 k-points) on 16 vCPUs.", "Together these used 2.6 vCPU-hours."]}}